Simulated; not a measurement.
{"formula": "C13H12Cl2N2OZn", "space_group": "P-1", "property": "spin–orbit splittings at the band edges", "method": {"name": "r²SCAN with spin–orbit coupling", "program": "dft", "known_error": "In our tests on 11 semiconductors with no atom heavier than tellurium, r²SCAN's split-off energies were typically 5% under the measured ones (in Carrier and Wei, arXiv:cond-mat/0403409), while its gaps are usually too narrow, and its spin splittings have had only one test against measurement (Sakano et al., arXiv:1205.3005)."}, "notes": ["The bands, and so the gap, were made self-consistent with spin–orbit coupling, with no atom moved.", "The crystal has an inversion, which with time reversal keeps every level twofold, so no band's spins are split.", "Coordinates of k are in the reciprocal axes of the conventional cell.", "The remaining notes are on the crystal's structure and ground state.", "In a crystal of molecules, the gap in r²SCAN+rVV10 was typically 35 to 45% narrower than by G₀W₀ in our tests."], "values": {"r²SCAN_gap_without_the_coupling_eV": 2.26, "r²SCAN_gap_with_the_coupling_eV": 2.26, "valence_top_at": "zone-boundary point k = (0, 0.5, −0.5)", "conduction_bottom_at": "zone-boundary point k = (0, 0, 0.5)", "valence_spin_splitting_meV": 0, "valence_spin_splitting_coefficient_α_eV_Å": 0, "conduction_spin_splitting_meV": 0, "conduction_spin_splitting_coefficient_α_eV_Å": 0}, "structure": {"cell": {"a": 8.005, "b": 9.03, "c": 10.727, "alpha": 87.63, "beta": 77.08, "gamma": 64.55}, "sites": [["N", "2i", 0.0254, 0.3286, 0.4088], ["N", "2i", 0.0578, 0.5145, 0.212], ["H", "2i", 0.0604, 0.9398, 0.7919], ["H", "2i", 0.0575, 0.2171, 1.0165], ["H", "2i", 0.2004, 0.8316, 0.0208], ["H", "2i", 0.2395, 0.9258, 0.2814], ["H", "2i", 0.2669, 0.6788, 0.8938], ["H", "2i", 0.2633, 0.5814, 0.5896], ["H", "2i", 0.2633, 0.7442, 0.46], ["H", "2i", 0.3163, 0.1735, 0.5067], ["H", "2i", 0.3386, -0.0103, 0.6871], ["H", "2i", 0.368, 0.215, 0.9301], ["H", "2i", 0.4077, 0.3892, 0.7447], ["H", "2i", 0.438, 0.6767, 0.9749], ["Zn", "2i", 0.2613, 0.336, 0.2883], ["C", "2i", 0.0255, 0.228, 0.5123], ["C", "2i", 0.0503, 0.022, 0.7142], ["C", "2i", 0.0779, 0.6087, 0.1165], ["C", "2i", 0.0748, 0.2917, 0.9377], ["C", "2i", 0.119, 0.9016, 0.3267], ["C", "2i", 0.1144, 0.4826, 0.739], ["C", "2i", 0.1256, 0.5845, 0.632], ["C", "2i", 0.1323, 0.7991, 0.4273], ["C", "2i", 0.1951, 0.151, 0.5538], ["C", "2i", 0.2075, 0.0485, 0.6546], ["C", "2i", 0.25, 0.2914, 0.8885], ["C", "2i", 0.2726, 0.3869, 0.7865], ["C", "2i", 0.2896, 0.7035, 0.9859], ["O", "2i", 0.2543, 0.5954, 0.0791], ["Cl", "2i", 0.4012, 0.1094, 0.1593], ["Cl", "2i", 0.4586, 0.3866, 0.3727]], "relaxed_in": "r²SCAN+rVV10", "starting_structure": "a measured one from the Crystallography Open Database"}, "ground_state": {"method": "r²SCAN+rVV10", "program": "dft", "energy_above_hull_meV_per_atom": 217, "magnetic_order": "none"}, "notes_on_the_results": {"notes": ["Without the coupling, neither edge is a threefold level that lies clear of the other bands, so no split-off energy is given.", "The remaining notes are on the crystal's structure and ground state.", "Its volume ends 7% smaller than in the measured structure from which it began. The calculation leaves out thermal and zero-point expansion."]}, "run_times": {"this_property": ["r²SCAN single point, 2 runs (62 atoms): 6 s (18 k-points) and 75 s (60 k-points) on 16 vCPUs.", "r²SCAN single point with band energies, 2 runs (62 atoms, 18 k-points): 15 s (bands at 14 k-points) and 28 s (bands at 66 k-points) on 16 vCPUs (Intel Xeon).", "r²SCAN+SOC single point with band energies (62 atoms, 18 k-points, with a search for the band edges over many further k-points): 48 s on 16 vCPUs (Intel Xeon).", "Together these used 46 vCPU-minutes."]}}